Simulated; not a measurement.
{"formula": "YAg", "space_group": "Pnma", "property": "relaxed structure and formation energy", "method": {"name": "r²SCAN", "program": "dft", "known_error": "On alloys and other crystals with few anions or none in our tests, it missed measured formation enthalpies by 0.05 eV per atom and volumes by 1.5% on average. Its competing phases and elements may have used any of our builds. Put on one zero, their energies agreed within 0.13 meV per atom in nine of ten, but about one magnetic run in fifty ended in another state."}, "notes": ["A learned potential took the relaxation's first steps, and DFT finished it. No distortion of lower symmetry was looked for, except any that an order of spins or orbitals brings, so the crystal may be unstable against one.", "The hull is built from a list of measured and predicted phases of these elements, in the same method. Most of those were relaxed by a learned potential and then loosely by DFT, which in a few left the potential's cell as it was.", "In our tests the cohesive energies of 22 transition metals missed by 0.4 eV per atom on average, and a compound carries its elements' errors in proportion.", "The states at the Fermi level are averaged over about 0.1 eV.", "The formation energy is relative to hcp Y (ferromagnetic in r²SCAN, unlike the real metal; the moments lower that metal by about 40 meV per Y atom) and fcc Ag."], "values": {"formation_energy_eV_per_atom": -0.302, "energy_above_hull_meV_per_atom": 21, "cohesive_energy_eV_per_atom": 3.8, "band_gap_eV": 0.0, "states_at_fermi_level_per_eV_per_atom": 0.77, "unenhanced_sommerfeld_coefficient_mJ_per_K2_per_mol_of_atoms": 1.82, "density_g_per_cm3": 6.61, "volume_Å3_per_atom": 24.7, "magnetic_order": "none", "dimensions_of_bonding": 3, "is_polar": false, "nearest_neighbours_Å": {"Ag–Ag": 2.96, "Y–Ag": 3.0}, "neighbours": {"Y": "7 Ag at 3.00 to 3.17 Å", "Ag": "2 Ag at 2.96 Å and 7 Y at 3.00 to 3.17 Å"}, "shortest_distances_of_other_pairs_Å": {"Y–Y": 3.81}, "lowest_mixture_of_other_formulas": [{"formula": "Y7Ag10", "space_group": "Cmce", "share_of_atoms": 0.654, "formation_energy_eV_per_atom": -0.311, "structure_is_by_analogy": true}, {"formula": "Y2Ag", "space_group": "Pnma", "share_of_atoms": 0.346, "formation_energy_eV_per_atom": -0.221, "structure_is_by_analogy": true}], "energy_above_that_mixture_meV_per_atom": -22}, "measured": ["Measured on AgY (B2 (CsCl type), Pm-3m): band gap 0 eV (a metal, no gap).", "Measured on AgY (Pm-3m): formation enthalpy -53.6 kJ/mol, or -0.278 eV/atom.", "Measured on AgY (Pm-3m): formation enthalpy -53.6 kJ/mol.", "Measured on YAg (Pm-3m): volume 23.70 Å³/atom (diffraction).", "Measured on YAg (Pm-3m): volume 23.52 Å³/atom (diffraction)."], "structure": {"cell": {"a": 7.327, "b": 4.822, "c": 5.593}, "sites": [["Y", "4c", 0.1858, 0.25, 0.1505], ["Ag", "4c", 0.0332, 0.25, 0.6479]], "relaxed_in": "r²SCAN", "before_relaxation": {"source": "a calculated one from the Alexandria database", "space_group": "Pnma", "cell": {"a": 7.296, "b": 4.856, "c": 5.661}, "sites": [["Y", "4c", 0.1867, 0.25, 0.1528], ["Ag", "4c", 0.0345, 0.25, 0.6504]]}}, "notes_on_the_results": {"notes": ["The crystal lies 21 meV per atom above another structure of this formula, a measured one (COD 1509564) in space group Pm-3m. That structure has a formation energy of −0.323 eV per atom and 23.8 Å³ per atom, and is listed with 2 atoms in its primitive cell. On its own mesh of k-points, that structure's gap is zero in r²SCAN.", "The relaxed crystal is itself among the listed phases, one built by analogy with a form of YCu.", "No lower state came from starting with parallel or opposed spins."]}, "run_times": {"relaxation_and_ground_state": ["The learned potential PET-MAD, first guess at the structure, which DFT may not use (8 atoms): 11 s on 4 vCPUs (AMD EPYC).", "r²SCAN single point, 10 runs (8 atoms): from 5 s (180 k-points, light settings) to 46 s (180 k-points, spin-polarised, light settings) on 4 vCPUs, summing to 3.6 min.", "r²SCAN single point, 2 runs (16 atoms, 96 k-points, spin-polarised, light settings): 14 to 15 s each on 16 vCPUs (AMD EPYC).", "r²SCAN relaxation (8 atoms, 200 k-points, 7 steps): 7 s on 16 vCPUs (AMD EPYC).", "r²SCAN single point with band energies (8 atoms, 240 k-points, bands at 222 k-points): 8 s on 16 vCPUs (AMD EPYC).", "Together these used 27 vCPU-minutes."]}}